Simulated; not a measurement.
{"formula": "KPuO3Cl", "space_group": "Cmcm", "property": "electric field gradients and quadrupole couplings", "method": {"name": "r²SCAN+U (U = 1 eV on Pu)", "program": "dft", "known_error": "In our tests on 74 crystals, none a known magnet or with a U, 83 quadrupole couplings lay typically 10% from the measured ones, but small ones can be far off, and in four salts with nearly degenerate d orbitals Fe's Mössbauer splittings were mostly 1.6 to 3 times too large."}, "notes": ["The gradients are for atoms at rest. Vzz is the tensor's principal value of largest size. A coupling is the size of eQVzz/h, for the isotope's tabulated quadrupole moment Q (Stone, IAEA, INDC(NDS)-0833, 2021). A site's number counts its element's sites in the structure's order.", "Spin–orbit coupling is left out, which can move the gradients at and beside Pu. In our tests it moved some heavy elements' by next to nothing, and Bi's in Bi₂Se₃ by over half.", "The gradients are those of the magnetic state, whose order, uneven filling of the orbitals or slight distortion can give a site a gradient or an asymmetry that the structure's symmetry forbids. Where it makes a site's atoms differ, the largest is given. An NQR line leaves out the hyperfine field of that order, which would split it.", "The remaining notes are on the crystal's structure and ground state.", "With spin–orbit coupling a gap in r²SCAN+U is usually too narrow, so it needn't be nearer the real one than the gap without.", "r²SCAN+U can choose the wrong magnetic order, or give one to a crystal that really has none.", "With a U, an order of the f orbitals can distort a crystal far more than it really does."], "caution": "The crystal's structure or ground state is in some doubt; see the notes after the results.", "values": {"sites": {"K": {"Vzz_1e21_V_per_m2": -1.29, "asymmetry": 0.37, "isotope": "39K", "quadrupole_coupling_size_MHz": 1.88, "highest_NQR_line_MHz": 0.961}, "Pu": {"Vzz_1e21_V_per_m2": null}, "Cl": {"Vzz_1e21_V_per_m2": -4.34, "asymmetry": 0.63, "Vzz_axis": "along a", "isotope": "35Cl", "quadrupole_coupling_size_MHz": 8.57, "highest_NQR_line_MHz": 4.56}, "O1": {"Vzz_1e21_V_per_m2": -5.34, "asymmetry": 0.06, "isotope": "17O", "quadrupole_coupling_size_MHz": 3.31, "highest_NQR_line_MHz": 0.991}, "O2": {"Vzz_1e21_V_per_m2": 4.33, "asymmetry": 0.19, "isotope": "17O", "quadrupole_coupling_size_MHz": 2.68, "highest_NQR_line_MHz": 0.798}}}, "structure": {"cell": {"a": 6.701, "b": 17.35, "c": 4.143}, "sites": [["K", "4c", 0, 0.1458, 0.25], ["Pu", "4c", 0, 0.4139, 0.25], ["Cl", "4c", 0, 0.7136, 0.25], ["O", "4c", 0, 0.5434, 0.25], ["O", "8g", 0.2348, 0.9115, 0.25]], "relaxed_in": "r²SCAN+U (U = 1 eV on Pu)", "starting_structure": "a guess, made by putting other elements into a known structure and scaling its cell"}, "ground_state": {"method": "r²SCAN+U", "program": "dft", "energy_above_hull_meV_per_atom": 86, "magnetic_order": "ferromagnetic", "kind_of_order_is_decided_in_this_method": false}, "notes_on_the_results": {"notes": ["In 10²¹ V/m², Vzz comes out as +111 (asymmetry 0.60) at Pu. That isn't given as a value, since the f shell may be partly filled, and this calculation can't be relied on for which of its orbitals are filled.", "By Löwdin's projections, Cl's p orbital along the axis of Vzz holds 1.91 electrons, and the two across it 1.82 each on average. These counts move charge from anions to cations, so they compare only between sites with like neighbours, and to about 0.03 electron. In our tests an imbalance of under 0.2 electron followed the gradient poorly.", "The remaining notes are on the crystal's structure and ground state.", "The crystal's relaxation began in space group P2_1/m with 12 atoms in the primitive cell, and ended within 0.03 Å of the higher symmetry of space group Cmcm.", "The ground state's moments on plutonium are the spins alone, without the orbital moments that spin–orbit coupling brings. The real moments on plutonium, and their order, may be quite different, or they may vanish.", "The magnetic order is undecided, since the lowest states are too close to rank with confidence.", "The electrons with a U may settle in several states, and this is the lowest that a search found in this cell."]}, "run_times": {"this_property": ["r²SCAN+U single point with electric field gradients (12 atoms, 192 k-points, spin-polarised): 64 s on 16 vCPUs (Intel Xeon).", "r²SCAN+U single point (12 atoms, 192 k-points, spin-polarised): 62 s on 16 vCPUs (Intel Xeon).", "Together these used 34 vCPU-minutes."]}}